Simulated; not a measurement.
{"formula": "Co2Ge3Te3", "space_group": "R-3", "property": "point defect", "of": {"defect": "O on Te's site", "site": ["Te", "18f", 0.0545, 0.601, 0.6014]}, "method": {"name": "HSE06 supercell at one k-point, with the atoms held where r²SCAN left them after a search in PBEsol, and corrected for its size", "program": "VASP 6.6.1, with our DFT code for the band gap and the permittivities, and pydefect 0.10.1 for the correction", "known_error": "This sort of defect wasn't checked systematically, but donors' levels deeper than 0.1 eV were 0.3 eV from measured ones on average, and anion vacancies' 0.5 eV."}, "notes": ["An electron that might trap itself beside it wasn't sought. Only the nearest neighbours are listed, so longer bonds may be left out.", "HSE06 may make the gap of a non-magnetic compound of Co far too wide, as it does pyrite's by over 1 eV, so levels may lie nearer one edge or both than is given."], "caution": "Some of these results are doubtful; see the notes after them.", "values": {"host_band_gap_eV": 1.1}, "structure": {"cell": {"a": 12.328, "c": 15.104}, "sites": [["Co", "6c", 0, 0, 0.2444], ["Co", "18f", 0.0013, 0.499, 0.2472], ["Ge", "18f", 0.0052, 0.8407, 0.1609], ["Ge", "18f", 0.0509, 0.782, 0.4488], ["Te", "18f", 0.018, 0.1791, 0.3344], ["Te", "18f", 0.0545, 0.601, 0.6014]], "relaxed_in": "r²SCAN", "starting_structure": "a calculated one from the Materials Project"}, "ground_state": {"method": "r²SCAN", "program": "our DFT code", "energy_above_hull_meV_per_atom": 0, "magnetic_order": "none"}, "notes_on_the_results": {"notes": ["Charges from +2 to −2 were calculated, in a supercell of 64 atoms whose images lie 12.3 Å apart. There, at one mean-value k-point, away from Γ, VASP relaxed 19 defect structures with PBEsol, and then, with r²SCAN, the best at each charge that the defect held. A relaxation stops, often at its first step in the second functional, once it is predicted to gain under 4 meV more in the first or 8 meV in the second, and that gain is counted. One that runs out of steps may have up to 50 meV left. The size correction (after Kumagai and Oba) uses a static permittivity of 30. Of two sites it is on the one that is lowest at a charge of 0, by 0.11 eV in PBEsol. Its other charges were started only there, and on another site its levels may differ.", "VASP then ran HSE06 on two of the defect's structures and on the perfect cell, with the atoms held. Those are the states that were stable in r²SCAN or might become so, and the hybrid hasn't tested any other charge. The valence-band top is the perfect cell's highest level, moved by r²SCAN's step from its k-point to the true top, and the gap of 1.1 eV is HSE06's by our DFT code. These values leave out spin–orbit coupling, which narrows the ground state's gap by 0.02 eV.", "A carrier that is widely spread in r²SCAN isn't shown to be localised in the hybrid. In so small a cell its exchange with itself and the size correction then make its level too deep, so that isn't settled.", "As the Fermi level rises through the gap, the defect's charge seems to go from 0 to −1. (0/−1) isn't settled, and came out 0.44 eV above the valence-band top and 0.66 eV below the conduction-band bottom. No positive state was found to be stable in the gap.", "Counting from the valence-band top, the study from r²SCAN's energies, in the same gap, has (0/−1) at 0.89 eV.", "At a charge of 0, it has 1 Ge at 1.83 Å and 1 Co at 2.18 Å, where Te had 2 Co at 2.53 Å and 2 Ge at 2.75 to 2.93 Å (of which 1 Co is now 2.76 Å away and 1 Ge is now 3.97 Å away), and lies 0.8 Å off the site. At a charge of −1, with one unpaired electron and 63% of the atoms' spin on five Co, it has 1 Ge at 1.82 Å and 1 Co at 2.13 Å, where Te had 2 Co at 2.53 Å and 2 Ge at 2.75 to 2.93 Å (of which 1 Co is now 2.98 Å away and 1 Ge is now 3.96 Å away), and lies 0.8 Å off the site.", "At a charge of −1 the host's own atoms have taken moments in the hybrid, which the runs without spin lack. That can make it far too stable, so these levels and energies can't be trusted. This method has missed carriers that trap themselves on low-spin Co in its oxides, so it may miss one on Co here, and a level near a band edge may in truth be deeper.", "The remaining notes are on the crystal's structure and ground state.", "Without spin–orbit coupling, a narrow gap in r²SCAN of a compound of Sb, Te, Hg or Tl can be too wide as well as too narrow."]}, "run_times": {"this_property": ["Our DFT code, HSE06 single point with band energies (32 atoms, 3×3×3 k-mesh, bands at 4 k-points): 8.6 min on 32 vCPUs (AMD EPYC).", "Our DFT code, HSE06 single point (32 atoms, 3×3×3 k-mesh): 4.8 min on 32 vCPUs (AMD EPYC).", "Our DFT code, r²SCAN single point with band energies (32 atoms, 32 k-points, bands at 4 k-points): 13 s on 16 vCPUs (AMD EPYC).", "Our DFT code, r²SCAN DFPT Γ-point phonons, permittivity and Born charges with their ground state (32 atoms, 54 k-points, further k-points of its own for the field's response): 16 min on 16 vCPUs (AMD EPYC).", "pydefect, finite-size charge corrections, 21 runs: 2 to 3 s each on 4 vCPUs (AMD EPYC), summing to 52 s.", "Its runs, timed or not, include those on the perfect crystal, and the semilocal search for the defect's structures."]}}